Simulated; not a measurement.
{"formula": "Au2InTe", "space_group": "P4/mmm", "property": "electric field gradients and quadrupole couplings", "method": {"name": "r²SCAN", "program": "dft", "known_error": "These runs use's own PAW data, which differ from the ground state's."}, "notes": ["The gradients are for atoms at rest. Vzz is the tensor's principal value of largest size. A coupling is the size of eQVzz/h, for the isotope's tabulated quadrupole moment Q (Stone, IAEA, INDC(NDS)-0833, 2021). A site's number counts its element's sites in the structure's order.", "Spin–orbit coupling is left out, which can move the gradients at and beside Au, In and Te. In our tests it moved some heavy elements' by next to nothing, and Bi's in Bi₂Se₃ by over half."], "caution": "Some of these results are doubtful; see the notes after them.", "structure": {"cell": {"a": 4.027, "c": 5.817}, "sites": [["Au", "1a", 0, 0, 0], ["Au", "1d", 0.5, 0.5, 0.5], ["In", "1b", 0, 0, 0.5], ["Te", "1c", 0.5, 0.5, 0]], "relaxed_in": "r²SCAN", "starting_structure": "a calculated one from the Alexandria database"}, "values": {"sites": {"Au1": {"Vzz_1e21_V_per_m2": 22.1, "asymmetry": 0.0, "Vzz_axis": "along c (towards a neighbouring In)", "isotope": "197Au", "quadrupole_coupling_size_MHz": 292, "highest_NQR_line_MHz": 146}, "Au2": {"Vzz_1e21_V_per_m2": -6.36, "asymmetry": 0.0, "Vzz_axis": "along c (towards a neighbouring Te)", "isotope": "197Au", "quadrupole_coupling_size_MHz": 84.1, "highest_NQR_line_MHz": 42.1}, "In": {"Vzz_1e21_V_per_m2": 8.64, "asymmetry": 0.0, "isotope": "115In", "quadrupole_coupling_size_MHz": 161, "highest_NQR_line_MHz": 26.9}, "Te": {"Vzz_1e21_V_per_m2": 6.63, "asymmetry": 0.0}}}, "ground_state": {"method": "r²SCAN", "program": "dft", "energy_above_hull_meV_per_atom": 129, "magnetic_order": "none"}, "notes_on_the_results": {"notes": ["At Au2, a coarser mesh of k-points changes the gradient by 7%.", "By Löwdin's projections in the DFT code, Au1's d orbitals hold 9.66 electrons, and dxy + dx²−y² − (dxz + dyz)/2 − dz² is −0.01, with z along the axis of Vzz; Au2's d orbitals hold 9.65 electrons, and dxy + dx²−y² − (dxz + dyz)/2 − dz² is 0.00, with z along the axis of Vzz. These counts move charge from anions to cations, so they compare only between sites with like neighbours, and to about 0.03 electron. A positive imbalance makes Vzz more positive, but uneven p orbitals, which aren't counted, often outweigh it.", "The gradient at Au1 and Au2 is less sure than the known error says. Those of linear gold(I) were 11 to 38% too small, and those of square-planar gold(III) up to 1.9 mm/s off, most of all where the measured one is near zero.", "At In and Te, a coarser mesh of k-points may change the gradient by up to a quarter, or by 0.04 × 10²¹ V/m² where it is small.", "The remaining notes are on the crystal's structure and ground state.", "The crystal's relaxation began in space group P2/m with 4 atoms in the primitive cell, and ended within 0.03 Å of the higher symmetry of space group P4/mmm."]}, "run_times": {"this_property": ["r²SCAN single point with electric field gradients (4 atoms, 10,400 k-points): 67 s on 16 vCPUs (Intel Xeon).", "r²SCAN single point with electric field gradients on a coarser k-mesh as a check (4 atoms, 3,920 k-points): 3.3 min on 4 vCPUs (Intel Xeon).", "r²SCAN single point (4 atoms, 2,304 k-points): 22 s on 16 vCPUs (Intel Xeon).", "Together these used 37 vCPU-minutes."]}}